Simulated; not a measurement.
{"formula": "Ba2CaCuNi2F14", "space_group": "C2/c", "property": "magnetic ground state among collinear orders", "method": {"name": "r²SCAN+U (U = 3 eV on Cu and 2.4 eV on Ni)", "program": "dft", "known_error": "On oxides and halides with a U in our tests, it told rightly whether a magnet has a net moment or is an antiferromagnet in 158 of 184, missed measured ordered moments by 0.3 μB on average, and gave an order to 10 of 11 that really have none. Its competing phases and elements may have used any of our builds. Put on one zero, their energies agreed within 0.13 meV per atom in nine of ten, but about one magnetic run in fifty ended in another state."}, "notes": ["The moments are spins alone, and a site's is that within a sphere whose radius is about 0.4 of its atom's shortest bond.", "A label such as F7 counts that element's sites, in the structure's order.", "In our tests on five chlorides and bromides, the gap in r²SCAN with a U was up to 1.5 eV too narrow. We have tested no fluoride, whose gap may be several eV too narrow.", "Where Cu is beyond divalent, the gap and the moments can be false: r²SCAN with a U gave both to LaCuO₃, whose films are paramagnetic metals (Wang et al., arXiv:2504.07369, 2025)."], "caution": "Some of these results are doubtful; see the notes after them.", "values": {"magnetic_order": "antiferromagnetic", "kind_of_order_is_decided_in_this_method": false, "net_moment_μB_per_formula_unit": 0.0, "site_moments_μB": {"Cu": [0.81, -0.81], "Ni": [0.93, -0.93], "F7": [0.04, -0.04], "F6": [0.07, -0.07], "F2": [0.05, -0.05]}, "list_of_orders": [{"order": "the ground state's order (spins opposed in all of the Cu–Ni pairs at 3.62 Å, all at 3.71 Å, all of the Ni–Ni pairs at 4.82 Å and all of the Cu–Ni pairs at 5.33 Å)", "energy_meV_per_magnetic_atom": -206}, {"order": "Cu opposed to Ni (spins opposed in all of the Cu–Ni pairs at 3.62 Å, all at 3.71 Å, none of the Ni–Ni pairs at 4.82 Å and all of the Cu–Ni pairs at 5.33 Å)", "energy_meV_per_magnetic_atom": -206}, {"order": "spins opposed in all of the Cu–Ni pairs at 3.62 Å, all at 3.71 Å, none of the Ni–Ni pairs at 4.82 Å and none of the Cu–Ni pairs at 5.33 Å", "energy_meV_per_magnetic_atom": -205}, {"order": "parallel spins (0.9 to 2.2 μB on Ni)", "energy_meV_per_magnetic_atom": 0}]}, "structure": {"cell": {"a": 13.583, "b": 5.312, "c": 14.655, "beta": 93.75}, "sites": [["Ba", "8f", 0.1909, 0.4502, 0.1222], ["Ca", "4e", 0, 0.927, 0.25], ["Cu", "4a", 0, 0, 0], ["Ni", "8f", 0.1217, 0.4886, 0.3773], ["F", "8f", 0.0042, 0.4374, 0.6571], ["F", "8f", 0.0599, 0.0593, 0.1183], ["F", "8f", 0.0848, 0.2881, 0.4848], ["F", "8f", 0.1243, 0.2184, 0.2996], ["F", "8f", 0.1296, 0.2333, 0.9516], ["F", "8f", 0.1596, 0.2842, 0.7747], ["F", "8f", 0.2484, 0.4343, 0.412]], "relaxed_in": "r²SCAN+U (U = 3 eV on Cu and 2.4 eV on Ni)", "starting_structure": "a calculated one from the Alexandria database"}, "ground_state": {"method": "r²SCAN+U", "program": "dft", "energy_above_hull_meV_per_atom": 0}, "notes_on_the_results": {"notes": ["By their coarse meshes of k-points, the list's energies can be several meV off.", "The crystal's relaxation began in space group P1 with 40 atoms in the primitive cell, and ended within 0.03 Å of the higher symmetry of space group C2/c.", "The magnetic order is undecided, since the lowest states are too close to rank with confidence. One of them has a net moment of 1.0 μB per formula unit, and the values are for another. Spins are opposed in all of the Cu–Ni pairs at 3.62 Å and in all at 3.71 Å. The spins form alternating (111) layers, 2.3 Å apart.", "This is the lowest state found from 59 collinear starts. The list's distances and energies, per Cu or Ni atom, are from rougher runs with fewer k-points, on one structure close to the final one. With the two compared states relaxed and with the full k-points, this state lies 76 meV per Cu or Ni atom below parallel spins. The list leaves out further states, from −203 up.", "The electrons with a U may settle in several states, and this is the lowest that a search found in this cell. A run that starts from free atoms' orbitals, with high parallel spins, ends instead in a metal with moments of 2.2 μB. That lies 8 meV per atom above the lowest state that a search of the orbitals finds, with both on a starting guess that a learned potential had relaxed and DFT hadn't."]}}